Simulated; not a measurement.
{"formula": "La3AlO6", "space_group": "Cmc2_1", "property": "surface energy and band edges", "of": {"face": "(1 3 0)", "termination": "O, with La at 0.19 Å beneath it as cut"}, "method": {"name": "r²SCAN on a slab, with HSE06 for the band edges that are marked so", "program": "dft", "known_error": "In our tests on ten faces, ionisation energies were on average 0.4 eV off in HSE06 and 0.8 in r²SCAN, and up to 1.1 and 1.7 too low (MgO), and seven faces' affinities 0.3 and 0.4 eV off on average, and up to 0.9 and 1.2; the surface energy is untested."}, "notes": ["The band edges are the crystal's own, and leave out the face's states in the gap.", "The cut breaks 18.6 La–O (2.33 to 2.74 Å) bonds per nm², for the two new faces together.", "The slab is bare and stoichiometric. A learned potential (PET-OMat) chose its cut and starting positions, from which r²SCAN relaxed it, with its middle held. A reconstruction may have been missed.", "The remaining notes are on the crystal's structure and ground state.", "The gap in r²SCAN is typically 20 to 30% too narrow, by our tests."], "caution": "Some of these results are doubtful; see the notes after them.", "structure": {"cell": {"a": 9.367, "b": 11.782, "c": 5.637}, "sites": [["La", "4a", 0, 0.1062, 0], ["La", "8b", 0.1929, 0.3924, 0.0357], ["Al", "4a", 0, 0.307, 0.5763], ["O", "4a", 0, 0.2875, 0.2642], ["O", "4a", 0, 0.4487, 0.6876], ["O", "8b", 0.147, 0.2418, 0.726], ["O", "8b", 0.159, 0.0107, 0.2715]], "relaxed_in": "r²SCAN", "starting_structure": "a calculated one from the Materials Project", "slab": {"atoms": 100, "thickness_A": 18.1, "surface_cell": {"a": 5.64, "b": 15.24, "gamma": 90.0}}}, "values": {"surface_energy_J_per_m2": 1.16, "ionisation_energy_eV": 4.88, "electron_affinity_eV": 0.16, "ionisation_energy_hse06_eV": 5.5, "electron_affinity_hse06_eV": -0.3, "gap_at_face_eV": 3.44, "filled_surface_states_above_valence_top_eV": 0.46, "empty_surface_states_below_conduction_bottom_eV": 0.82, "tensile_surface_stress_averaged_over_directions_N_per_m": 0.3, "outer_atoms_move_out_from_slab_middle_A": {"O": -0.34}}, "ground_state": {"method": "r²SCAN", "program": "dft", "energy_above_hull_meV_per_atom": 23, "magnetic_order": "none"}, "notes_on_the_results": {"notes": ["The lowest of the face's empty states lies only 0.98 eV under the vacuum level, and so may reach well outside the face."]}, "run_times": {"this_property": ["The learned potential PET-OMat, first guess at the structure, which DFT may not use (20 atoms): 7 s on 4 vCPUs (AMD EPYC).", "The learned potential PET-OMat, screening and relaxations of candidate slabs, 4 runs (at most 128 atoms): from 1.8 min (1 face) to 11 min (13 faces) on 16 vCPUs (AMD EPYC), summing to 20 min.", "r²SCAN relaxation in a fixed cell, 6 runs (cell with vacuum): from 25 s (40 atoms, 9 k-points, 5 steps) to 2.1 min (120 atoms, 4 k-points, 7 steps) on 16 vCPUs (AMD EPYC), summing to 7.7 min.", "r²SCAN single point, 13 runs: from 14 s (40 atoms, 12 k-points, cell with vacuum) to 15 min (120 atoms, 32 k-points, cell with vacuum) on 16 vCPUs, summing to 40 min.", "r²SCAN single point, 5 runs: from 15 s (20 atoms, 48 k-points) to 56 s (40 atoms, 30 k-points) on 4 vCPUs (AMD EPYC), summing to 2.6 min.", "r²SCAN single point with band energies, 3 runs (cell with vacuum): from 76 s (60 atoms, 12 k-points, bands at 22 k-points) to 3.6 min (120 atoms, 6 k-points, bands at 12 k-points) on 16 vCPUs (AMD EPYC), summing to 8.0 min.", "r²SCAN single point with band energies, 2 runs (20 atoms, bands at 1 k-point): 11 s (16 k-points) and 14 s (36 k-points) on 4 vCPUs (AMD EPYC).", "HSE06 single point (20 atoms, 16 k-points): 19 s on 16 vCPUs (Intel Xeon).", "HSE06 single point, 2 runs (cell with vacuum): 11 min (40 atoms, 6 k-points) and 44 min (60 atoms, 3 k-points) on 16 vCPUs (AMD EPYC).", "HSE06 single point (80 atoms, 4 k-points, cell with vacuum): 4.4 h on 32 vCPUs (AMD EPYC).", "Together these used 177 vCPU-hours.", "These runs were for 5 cuts of its faces together."]}}